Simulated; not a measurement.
{"property": "adsorption energy", "adsorbate": "Cl", "adsorbate_name": "chlorine atom", "adsorbate_formula": "Cl", "surface": "bare TaC(100)", "series": ["Adsorption of single atoms on bare TaC(100), changing the element", "Adsorption of Cl on the bare (100) faces of cubic nitrides and carbides, changing the compound"], "definition": "The energy of the slab with one adsorbate, less those of the relaxed clean slab and the free adsorbate, so that a negative one means binding. It has no zero-point, thermal or spin–orbit term.", "method": "Plane-wave PAW DFT, with a dipole correction and Gaussian smearing of 0.2 eV, extrapolated to none. r²SCAN+rVV10 relaxed the slabs at a cutoff of 570 eV with a shifted 3×3 mesh, and their energies are single points with a shifted 4×4 mesh. rev-vdW-DF2, vdW-DF2 and RPBE each relaxed the lowest structure and its references again, with no search of its own (so a looser form may be lower in it) and with the slab scaled to its own lattice, at 510 eV (570 for vdW-DF2). The free adsorbate is in a box, at Γ with 0.01 eV of smearing. The DFT code's cutoffs are the middle of a smooth edge, and its single points have its search for lower electronic states. The slab's runs have no spin, and that with the adsorbate was tested for a magnetic state.", "slab": "The slab was cut from the bulk crystal, with 4 atomic layers. The lowest 2 are held at the bulk's places. Its cell has 52 Ta and 52 C, and one adsorbate on one side, which is 0.78 per nm².", "search": "The learned potential PET-MAD with D3 and another learned potential proposed poses from 128 starts and 8 further moves. DFT took a few steps in 5 trials, and went on to relax 2. The search didn't look for reactions with the surface or for sites beneath it, which may lie lower. Starts were put in contact, so a barrier may lie between the gas and a structure here.", "known_errors": "Against 5 measured energies of small molecules on RuO₂, IrO₂ and TiN, r²SCAN+rVV10 failed our check. It missed them by 0.47 eV on average (41% of their mean), mostly binding too strongly. The other methods' errors in the energies were 31% in rev-vdW-DF2, 17% in vdW-DF2 and 36% in RPBE. None of those adsorbates had Cl. Against the RPA on its own structures, on Cu, Ru, Mo and TiN, r²SCAN+rVV10 bound molecules more strongly by 0.42 eV on average (44%, in 38 cases), and atoms and radicals by 0.45 eV (12%, in 17). rev-vdW-DF2 did so by 21% and 13%. In 70 random cases, two searches that were at least as thorough as this one differed by over 0.05 eV in five (by up to 1.2 eV, or about 50%), and in a sixth only one of them found a minimum with the molecule whole. So a lower structure is missed in a few per cent or more. In 25 cases, 1.3 to 2 times the area moved the energy by 0.02 eV on average (1%), and 0.19 at most. On ten metallic faces two more held layers moved CO's and O's energies by 0.06 eV on average (2%), and by 0.13 at most.", "adsorption_energy_eV": {"r²SCAN+rVV10": -4.05, "rev-vdW-DF2": -3.88, "vdW-DF2": -3.68, "RPBE": -3.51}, "agreement": "The 4 functionals agree on the sign. They span 0.54 eV, or 13% of r²SCAN+rVV10's value.", "the_same_from_half_of_Cl2_eV": {"r²SCAN+rVV10": -2.74, "rev-vdW-DF2": -2.47, "vdW-DF2": -2.54, "RPBE": -2.21}, "in_r²SCAN+rVV10": {"geometry": {"about": "A bond here is a distance within 0.4 Å of the sum of two covalent radii, or 0.3 Å with H.", "binding": "It is bonded to 1 Ta of the surface.", "bonds_to_the_surface": {"adsorbate Cl to surface Ta (which had 5 C among its neighbours)": {"ang": [2.4], "bond_index_ICOBI": [0.74]}}, "height_of_its_lowest_Cl_over_the_outermost_C_and_Ta_ang": 2.54, "largest_move_in_the_slab_but_for_H_ang": {"Ta": 0.23}, "shortest_distance_to_its_periodic_images_ang": 11.35}, "parts_of_the_energy_eV": {"straining_the_slab": 0.47, "joining_the_two_in_those_shapes": -4.52}, "rVV10's_term_within_the_whole_eV": -0.12, "bader_charges_e": {"net_on_the_adsorbate's_atoms": -0.67, "at_its_closest_bonds_before_and_after": {"surface Ta (which had 5 C among its neighbours)": [1.98, 2.2]}}, "work_function_clean_and_covered_eV": [3.62, 4.17], "d_band_centre_of_the_clean_site_from_the_fermi_level_eV": {"Ta": 0.38}, "moments_muB": {"free_adsorbate": 1.0, "clean_slab": 0.0, "slab_with_the_adsorbate": 0.0, "of_which_on_the_adsorbate_by_hirshfeld": 0.0}, "vibrations": {"about": "Harmonic and unscaled. The slab is fixed but for atoms bonded to the adsorbate (unless 6.5 or more times as heavy as their partner), so some modes are partly the slab's. The zero-point change is with all of it fixed. The adsorbed list has only modes with over 12% of their kinetic energy on the adsorbate. Modes against the surface are rough, and those under 100 cm⁻¹ aren't listed.", "adsorbed_per_cm": [302], "change_of_zero_point_energy_on_adsorption_eV": 0.03}, "structure": {"about": "In Å, from the slab's nearest atom, with z along the outward normal.", "cell_ang": [[11.354, 0.0, 0.0], [0.0, 11.354, 0.0], [0.0, 0.0, 24.0]], "adsorbate": ["Cl 0.00 0.00 2.40"], "nearest_atoms_of_the_slab": ["Ta 0.00 0.00 0.00", "C 0.44 -2.20 -0.09", "C 2.20 0.44 -0.09", "C -2.20 -0.44 -0.09", "C -0.44 2.20 -0.09", "Ta -1.75 -2.63 -0.23", "Ta 2.62 -1.75 -0.23", "Ta -2.63 1.75 -0.23", "Ta 1.75 2.63 -0.23", "C 0.00 0.00 -2.27"]}}, "as_the_other_functionals_relaxed_it": {"rev-vdW-DF2": {"lattice_longer_by_percent": 0.2, "bond_from_its_Cl_to_Ta_ang": 2.41}, "vdW-DF2": {"lattice_longer_by_percent": 2.3, "bond_from_its_Cl_to_Ta_ang": 2.45}, "RPBE": {"lattice_longer_by_percent": 0.9, "bond_from_its_Cl_to_Ta_ang": 2.44}}, "orbital_levels_from_the_vacuum_eV": {"about": "An empty level within 1.2 eV of the vacuum is left out.", "r²SCAN+rVV10": {"free_adsorbate": {"highest_filled": -8.41, "lowest_empty": -7.13}}}, "runs_below": "They are those on the slab with its adsorbate, and any that ran out of memory. The references' had like inputs, and are left out with their warnings. The first steps were stopped after six on purpose, which the DFT code can call a failure.", "run_times": ["run in the DFT code that needed more memory, 8 runs: 231 to 817 s each on 8 vCPUs (AMD EPYC).", "relaxations with a learned potential, and not DFT (105 atoms): 5 s on one shared H100.", "search for poses with the learned potential PET-MAD-S 1.6.0 and D3 (105 atoms): 285 s on 16 vCPUs (AMD EPYC).", "r²SCAN+rVV10 first steps from several poses in the DFT code, 2 runs (105 atoms): 380 to 1,585 s each on 16 vCPUs (AMD EPYC, Intel Xeon).", "r²SCAN+rVV10 relaxation (105 atoms): 318 s on 16 vCPUs (AMD EPYC).", "r²SCAN+rVV10 forces at displaced structures, for vibrations, in the DFT code (105 atoms): 2,053 s on 16 vCPUs (AMD EPYC).", "r²SCAN+rVV10 single point (105 atoms): 1,488 s on 32 vCPUs (AMD EPYC).", "run in the DFT code that needed more memory: 706 s on 16 vCPUs (AMD EPYC).", "rev-vdW-DF2 relaxation (105 atoms): 485 s on 8 vCPUs (AMD EPYC).", "rev-vdW-DF2 single point (105 atoms): 288 s on 16 vCPUs (AMD EPYC).", "vdW-DF2 relaxation (105 atoms): 389 s on 16 vCPUs (AMD EPYC).", "vdW-DF2 single point (105 atoms): 290 s on 16 vCPUs (AMD EPYC).", "RPBE relaxation (105 atoms): 573 s on 8 vCPUs (AMD EPYC).", "RPBE single point (105 atoms): 223 s on 16 vCPUs (AMD EPYC)."]}